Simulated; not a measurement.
{"film": "amorphous In–Ga–Zn oxide (In:Ga:Zn = 3:2:1)", "defect": "one added H", "method": "Plane-wave PAW DFT in VASP 6.6.1, with the potentials In_d, Ga_d_GW, Zn, O and H, at 450 eV, in a periodic amorphous cell of about 72 metal atoms, made self-consistent at the one k-point (¼, ¼, ¼). Each run begins with a rough one in PBEsol, which in a charged cell gives a BRMIX warning, as it starts from neutral atoms. Every run is a single point at a structure that r²SCAN relaxed in our DFT code, in a cell that a learned potential had quenched. A defect's structure is a minimum from a search about one site. It needn't be the lowest there, nor its charge the stable one. The cell has one defect for about 100 O, and a uniform background cancels any charge. Its O are matched to the perfect film's by the least movement, which also names any vacant site, and a distance from the defect is from the nearest of that site and its H. r²SCAN and LAK are meta-GGAs, and HSE06 is a screened hybrid. A shift is a core electron's binding energy, as XPS sees it, less its element's mean in the perfect cell. An initial-state shift has no hole, and is that of the depth of r²SCAN's 1s level, for the metals too. A shift with the hole comes from the cost in total energy of taking an electron from one atom's O 1s, In 3d, Ga 2p or Zn 2p shell and out of the cell, while the valence electrons relax, without spin, and the atoms and the other core electrons are held. That cost less the 1s level's depth is set against its mean over eight O, or two atoms of that metal, drawn at random from the perfect cell, and the difference is added to the initial-state shift. A defect's cell is aligned with the perfect one on the levels of the half of the atoms that lie furthest from the defect. The atoms described are any hydroxyl's O, the nearest metal to any H on metal and, where electrons are trapped, the nearby metal or pair of metals whose spheres gain most s electrons in r²SCAN. Beside an H, those must also match the metals that hold the electrons in our DFT code. If that leaves no O or no metal, the most changed one is added, which is that within 4 Å whose 1s level the defect moves most, up or down. In, Ga and Zn count as bonded to O within 2.65, 2.35 and 2.5 Å, and to H within 2.45, 2.2 and 2.25, and H to O within 1.3.", "film's_making": "The film is modelled by 8 cubic, periodic and stoichiometric cells of 174 atoms, with no surface and no hydrogen of their own. A learned potential cooled each from a melt, at 10 K/ps from 1,900 to 700 K, at no pressure. r²SCAN relaxed the cells to zero pressure, though a cube keeps a shear stress of about 1 GPa, and aged them: it put a vacancy (neutral, and +2) or a proton at each O, or a hydride beside each metal atom, relaxed, undid that and relaxed again, and kept any form that was over 0.04 eV lower with no O–O or metal–metal bond. A wider search can still find lower ones. A sputtered or ALD film isn't made so, and its structure may differ.", "known_errors": "An initial-state shift can have the wrong sign beside a defect: in our first 450 or so defects, r²SCAN's hole added 0.4 to 1.0 eV at a hydroxyl, and took 0.3 to 1.0 eV from a metal with trapped electrons, 0.2 ± 0.1 from a hydride's metal and 0.1 ± 0.2 from an O beside a vacancy. Beside a charged defect that was alone, with no free carriers, the shifts would be roughly 0.2 eV higher for each positive charge and lower for each negative one, which can be 100% of them, and that isn't added. The few drawn atoms leave the zero of the shifts with a hole unsure by about 0.04 eV, or 8% of a shift of 0.5 eV. In five defects' cells, a cutoff of 600 eV or four k-points moved r²SCAN's shifts by at most 0.01 eV, or 2% of their mean size. Between gases, such shifts were within about 5% of those of PySCF with all electrons, though each metal had only two or three gases. No larger cell was tried, and no second code has repeated a film.", "lab_check": "Against hydroxyls' measured O 1s shifts in eight crystalline hydroxides and oxyhydroxides, r²SCAN's were 14% (0.16 eV) off on average, mostly too small, which passes our bar of 25%. LAK's and HSE06's were 12% off. In amorphous InGaZnO₄, ZnGa₂O₄ and ZnAl₂O₄, seven separations of O 1s from a metal's line, less the same in that metal's own oxide, were 92% (0.23 eV) off in r²SCAN, which misses that bar, though the sources themselves scatter by 0.1 to 0.3 eV. The shifts of metal–metal bonds in GaSe and InSe had the right sign and were 33% too small, but are too few for a test. No shift at a vacancy or a hydride was checked.", "series": "XPS shifts: added H atoms in amorphous In–Ga–Zn oxide (In:Ga:Zn = 3:2:1)", "cell": {"name": "cell 3, site 118", "atoms_with_no_defect": "In36 Ga24 Zn12 O102", "side_Å": 12.99, "film's_density_g/cm³": 6.15}, "charge": "−1", "hydrogen_is": "H on metal", "atoms_within_4_Å_of_the_defect_or_described_below,_by_their_numbers_in_this_cell,_xyz_in_Å": "H 174: 0.00 0.00 0.00; In 29: -1.11 1.11 0.85; Ga 51: -0.71 -0.88 -1.54; Ga 40: 1.60 1.28 -1.02; O 135: 0.97 -0.10 -2.08; O 169: -0.52 -0.48 2.28; O 83: 2.25 0.80 0.61; O 118: -2.24 0.09 -1.05; In 8: 1.68 -0.92 1.79; O 74: 0.10 2.42 -1.05; O 165: -0.81 -2.48 -0.58; O 173: 2.06 -2.05 -0.15; O 161: -0.48 3.01 1.59; O 168: -3.07 1.34 1.36; Ga 52: 0.88 -3.54 -0.64; O 126: -0.96 -1.33 -3.33; In 0: 2.52 -1.50 -2.28; O 102: 1.66 0.62 3.44; Ga 42: -0.19 2.63 -2.87; Ga 59: -1.72 -1.60 3.16", "about_this_form": ["This form came from a search for H on metal, which usually isn't the lowest at this charge: in r²SCAN a hydroxyl beside a metal–metal bond is often lower.", "The film doesn't go back once this defect is undone, so its changes include a lasting rearrangement."], "atoms": [{"line": "O 1s of atom 118", "is": "the most changed O within 4 Å", "neighbours_(and_how_many_O_each_metal_has)": "Ga at 1.88 Å (4 O), Ga at 1.90 Å (5 O), In at 2.41 Å (6 O), In at 2.43 Å (5 O)", "from_the_defect_Å": 2.47, "in_the_perfect_film": "Ga at 1.85 Å (4 O), Ga at 1.97 Å (5 O), In at 2.25 Å (6 O), In at 2.63 Å (6 O)", "moved_from_there_Å": 0.28, "initial-state_shift_in_r²SCAN_eV": 0.23, "of_which_the_change_from_the_perfect_film_eV": -0.47, "shift_with_the_hole_eV": {"r²SCAN": 0.17, "LAK": 0.18, "HSE06": 0.17}}, {"line": "In 3d of atom 29", "is": "the nearest metal to an H on metal", "neighbours": "O at 2.04, 2.13, 2.22, 2.43 and 2.60 Å; H at 1.79 Å; nearest metal Ga at 3.14 Å", "from_the_defect_Å": 1.79, "in_the_perfect_film": "O at 2.07, 2.14, 2.16, 2.24, 2.25 and 2.62 Å; nearest metal Ga at 3.10 Å", "moved_from_there_Å": 0.06, "initial-state_shift_in_r²SCAN_eV": 0.47, "of_which_the_change_from_the_perfect_film_eV": 0.07, "shift_with_the_hole_eV": {"r²SCAN": 0.26, "LAK": 0.25, "HSE06": 0.28}}], "other_atoms_within_4_Å": {"columns": "the atom (and its neighbours), its distance from the defect in Å, its initial-state shift in r²SCAN, and the change in that from the perfect film, in eV", "rows": ["Ga 51 (4 O and 1 H, was 4 O) 1.91 0.06 -0.04", "Ga 40 (4 O) 2.29 -0.09 -0.12", "O 135 (InGa2) 2.29 0.49 -0.14", "O 169 (In2Ga) 2.39 -0.21 0.06", "O 83 (In2Ga, was In3Ga) 2.47 -0.37 -0.41", "In 8 (6 O) 2.62 0.14 0.06", "O 74 (InGa2Zn) 2.64 0.52 0.10", "O 165 (Ga3) 2.68 0.30 -0.12", "O 173 (In3Ga) 2.90 0.12 -0.03", "O 161 (In2GaZn) 3.44 0.57 0.12", "O 168 (In2Ga) 3.61 -0.16 0.04", "Ga 52 (5 O) 3.71 -0.01 -0.02", "O 126 (InGaZn) 3.71 -0.22 -0.18", "In 0 (6 O) 3.71 0.18 -0.04", "O 102 (In4) 3.86 0.04 -0.03", "Ga 42 (4 O) 3.90 0.03 0.11", "Ga 59 (5 O) 3.94 -0.37 0.11"]}, "initial-state_shifts_in_r²SCAN_of_the_cell's_102_O": {"mean_change_from_the_perfect_film_of_the_11_within_4_Å_eV": -0.1, "greatest_eV": {"here": 0.71, "at_the_same_sites_in_the_perfect_film": 0.74}, "number_over_+0.8_eV": {"here": 0, "at_the_same_sites_in_the_perfect_film": 0}}, "rough_addition_to_the_shifts_beside_the_defect_if_it_were_alone,_with_no_background_or_free_carriers,_as_a_point_charge_in_the_film's_calculated_static_permittivity_eV": -0.18, "mean_seconds_for_one_hole_on_16_vCPUs,_with_the_last_two_starting_from_r²SCAN's_orbitals": {"the start in PBEsol": 292, "r²SCAN": 420, "LAK": 600, "HSE06": 2948}, "run_times": ["r²SCAN ground state, with core levels and field gradients, in VASP, 2 runs (174 to 175 atoms): 717 to 928 s each on 16 vCPUs (AMD EPYC).", "single points with a core hole in r²SCAN, then LAK, then HSE06, in VASP, 2 runs (175 atoms): 3,570 to 4,954 s each on 16 vCPUs (AMD EPYC, Intel Xeon).", "LAK ground state, with core levels and field gradients, in VASP (175 atoms): 647 s on 16 vCPUs (AMD EPYC).", "HSE06 ground state, with core levels and field gradients, in VASP (175 atoms): 3,317 s on 16 vCPUs (AMD EPYC)."]}